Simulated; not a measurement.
{"formula": "SrBi6V4O20", "space_group": "P-1", "property": "Bader charges", "method": {"name": "r²SCAN, with Bader's analysis of the density", "program": "our DFT code", "known_error": "In our tests on over 100 crystals, our DFT code's and VASP's mean charges of an element differed by 0.01 e in the median, and by about 0.3 e at most, in perchlorates, where our DFT code's match a calculation with all the electrons."}, "notes": ["Sites are numbered by element in the order of the structure's list, and are given only where an element's atoms differ by 0.05 e or more.", "A Bader charge is not an oxidation state: in a salt it's usually smaller, and in an alloy it also counts how the atoms share the space.", "Our own script averages the atoms' charges, and gives any maximum of the density on a bond between two like atoms of a non-metal or metalloid to those atoms.", "The values leave out spin–orbit coupling.", "The remaining notes are on the crystal's structure and ground state.", "With spin–orbit coupling a gap in r²SCAN is usually too narrow, so it needn't be nearer the real one than the gap without."], "caution": "The crystal's structure or ground state is in some doubt; see the notes after the results.", "values": {"mean_charges_e": {"Sr": 1.67, "Bi": 2.03, "V": 2.24, "O": -1.14}, "charges_of_unlike_sites_e": {"Bi1": 2.01, "Bi2": 2.0, "Bi3": 2.08, "O1": -1.09, "O2": -1.12, "O3": -1.16, "O4": -1.14, "O5": -1.1, "O6": -1.22, "O7": -1.12, "O8": -1.12, "O9": -1.22, "O10": -1.12}, "mean_basin_volumes_Å3": {"Sr": 16.5, "Bi": 18.8, "V": 7.5, "O": 15.1}}, "structure": {"cell": {"a": 7.149, "b": 7.95, "c": 9.384, "alpha": 106.65, "beta": 93.75, "gamma": 112.68}, "sites": [["Sr", "1a", 0, 0, 0], ["Bi", "2i", 0.2008, 0.7104, 0.6705], ["Bi", "2i", 0.3438, 0.1264, 0.519], ["Bi", "2i", 0.4235, 0.7913, 0.0713], ["V", "2i", 0.0533, 0.275, 0.7596], ["V", "2i", 0.3446, 0.3945, 0.2607], ["O", "2i", 0.0529, 0.791, 0.4258], ["O", "2i", 0.1059, 0.2439, 0.2741], ["O", "2i", 0.1296, 0.8314, 0.1447], ["O", "2i", 0.1692, 0.5254, 0.837], ["O", "2i", 0.2318, 0.1804, 0.7575], ["O", "2i", 0.3345, 0.9097, 0.8959], ["O", "2i", 0.3541, 0.3048, 0.0751], ["O", "2i", 0.3745, 0.6313, 0.3143], ["O", "2i", 0.4453, 0.9636, 0.6281], ["O", "2i", 0.4691, 0.6257, 0.6305]], "relaxed_in": "r²SCAN", "starting_structure": "a calculated one from the Materials Project"}, "ground_state": {"method": "r²SCAN", "program": "our DFT code", "energy_above_hull_meV_per_atom": 0, "magnetic_order": "none"}, "notes_on_the_results": {"notes": ["The remaining notes are on the crystal's structure and ground state.", "The ground state's band edges weren't searched for again with spin–orbit coupling, so its gap with that may be too wide.", "Without spin–orbit coupling, a wide gap in r²SCAN of an oxide of Bi is typically within about 10% of the measured edge of absorption."]}, "run_times": {"this_property": ["Our DFT code, r²SCAN single point with Bader charges (31 atoms, 100 k-points): 28 s on 16 vCPUs (AMD EPYC)."]}}